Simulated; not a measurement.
{"formula": "YRhSn", "space_group": "Pnma", "property": "electric field gradients and quadrupole couplings", "method": {"name": "r²SCAN", "program": "dft", "known_error": "In our tests on 74 crystals, 83 quadrupole couplings of various elements lay typically 10% from the measured ones, and within 25% four times in five, though small ones can be far off."}, "notes": ["The gradients are for atoms at rest. Vzz is the tensor's principal value of largest size.", "Spin–orbit coupling is left out, which can move the gradients at and beside Sn. In our tests it moved some heavy elements' by next to nothing, and Bi's in Bi₂Se₃ by over half."], "caution": "Some of these results are doubtful; see the notes after them.", "structure": {"cell": {"a": 7.011, "b": 4.577, "c": 7.914}, "sites": [["Y", "4c", 0.0227, 0.25, 0.1896], ["Rh", "4c", 0.2723, 0.25, 0.9001], ["Sn", "4c", 0.1668, 0.25, 0.5747]], "relaxed_in": "r²SCAN", "starting_structure": "a calculated one from the Alexandria database"}, "values": {"sites": {"Y": {"Vzz_1e21_V_per_m2": 2.65, "asymmetry": 0.41}, "Rh": {"Vzz_1e21_V_per_m2": 9.72, "asymmetry": 0.47, "Vzz_axis": "at 85° to its shortest bond (to Sn)"}, "Sn": {"Vzz_1e21_V_per_m2": 13.1, "asymmetry": 0.42}}}, "ground_state": {"method": "r²SCAN", "program": "dft", "energy_above_hull_meV_per_atom": 0, "magnetic_order": "none"}, "notes_on_the_results": {"notes": ["By Löwdin's projections, Rh's d orbitals hold 8.50 electrons, and dxy + dx²−y² − (dxz + dyz)/2 − dz² is −0.03, with z along the axis of Vzz. These counts move charge from anions to cations, so they compare only between sites with like neighbours, and to about 0.03 electron. A positive imbalance makes Vzz more positive, but uneven p orbitals, which aren't counted, often outweigh it.", "At Y and Sn, a coarser mesh of k-points may change the gradient by up to a quarter, or by 0.04 × 10²¹ V/m² where it is small."]}, "run_times": {"this_property": ["r²SCAN single point with electric field gradients, 2 runs (12 atoms): 11 s (360 k-points) and 19 s (756 k-points) on 16 vCPUs.", "r²SCAN single point (12 atoms, 360 k-points): 9 s on 16 vCPUs (AMD EPYC).", "Together these used 10 vCPU-minutes."]}}